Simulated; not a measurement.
{"material": "amorphous Zr₇₅Ba₂₅ oxynitride with 13% N", "nominal_atomic_percent": {"Ba": 9.46, "N": 8.08, "O": 54.09, "Zr": 28.37}, "how_its_cells_were_made": "The learned potential PET-MAD-S 1.6 cooled 6 melts of about 99 atoms (starting temperature 4200 to 4500 K) at 91 to 99 K/ps, with its pressure corrected to DFT's, to 45% of their starting temperature, and then to 300 K in a few ps. VASP, in r²SCAN+rVV10 without spin, then relaxed each glass's atoms and volume at 0 K. Springs kept the hot anions from pairing. So fast a quench leaves more disorder than a real glass has, and the composition may really crystallise or unmix.", "cell": "Number 2 of 6. One cell's values scatter about the glass's.", "atoms_in_the_cell": {"Ba": 10, "N": 8, "O": 54, "Zr": 28}, "structure": {"method": "A learned potential's quench, last relaxed in r²SCAN+rVV10 by our DFT code.", "cubic_cell_side_angstrom": 11.404, "positions_angstrom": {"Ba": [[3.25, 1.37, 2.97], [8.32, 0.31, 4.14], [7.33, 4.42, 2.46], [3.43, 9.94, 10.43], [8.91, 7.93, 1.55], [5.49, 6.54, 8.01], [1.31, 6.21, 10.03], [5.75, 3.28, 5.59], [2.06, 3.79, 6.39], [10.39, 3.28, 0.43]], "N": [[10.15, 7.61, 6.37], [4.4, 8.05, 5.72], [1.14, 9.21, 5.65], [7.36, 10.48, 7.76], [5.09, 5.05, 10.7], [8.32, 5.46, 0.1], [6.92, 0.05, 10.41], [10.54, 4.35, 2.83]], "O": [[3.83, 1.26, 10.57], [6.83, 7.38, 10.26], [1.23, 1.2, 0.87], [9.94, 0.21, 10.18], [4.8, 2.92, 1.4], [9.01, 5.04, 6.08], [1.32, 11.36, 3.4], [7.47, 2.23, 0.71], [10.05, 10.01, 0.64], [1.23, 8.66, 9.33], [8.65, 2.79, 9.73], [10.27, 5.47, 8.74], [8.87, 8.93, 9.56], [10.71, 1.65, 4.69], [5.72, 10.52, 4.32], [8.16, 2.95, 4.3], [3.39, 1.82, 5.5], [9.9, 10.25, 5.69], [4.8, 11.39, 1.45], [0.85, 7.48, 3.38], [3.24, 10.29, 7.49], [7.58, 10.57, 1.84], [0.34, 5.16, 5.06], [7.24, 2.85, 7.3], [1.72, 6.0, 1.29], [10.82, 3.53, 6.87], [10.57, 10.08, 3.34], [3.11, 6.18, 4.19], [10.52, 7.46, 10.74], [0.99, 0.43, 6.9], [3.47, 7.52, 0.1], [1.26, 11.35, 9.53], [9.18, 1.35, 7.63], [2.76, 2.25, 8.44], [6.41, 5.9, 4.83], [5.67, 9.13, 0.19], [1.61, 6.49, 7.14], [5.92, 2.48, 9.69], [7.64, 5.04, 8.83], [2.55, 3.75, 10.83], [4.82, 5.79, 2.05], [3.85, 8.62, 2.75], [1.27, 9.46, 0.87], [4.28, 4.34, 7.69], [9.18, 7.28, 3.93], [0.19, 2.5, 9.56], [6.35, 7.81, 2.39], [8.0, 7.37, 7.73], [5.41, 0.69, 7.18], [9.94, 1.03, 1.7], [10.71, 10.12, 8.22], [7.32, 8.77, 5.72], [5.28, 9.06, 8.48], [2.35, 3.84, 2.71]], "Zr": [[4.97, 7.05, 3.91], [8.96, 9.27, 7.32], [0.9, 5.25, 3.09], [7.21, 1.08, 8.42], [1.3, 9.8, 7.64], [5.62, 1.33, 0.17], [1.84, 1.69, 10.45], [2.44, 7.54, 5.55], [4.22, 3.53, 9.48], [0.11, 11.1, 1.76], [9.01, 3.62, 7.91], [5.43, 7.06, 0.4], [10.89, 0.94, 8.54], [2.23, 7.97, 1.78], [8.61, 0.26, 0.36], [8.78, 6.65, 9.72], [3.41, 0.85, 7.19], [10.85, 9.42, 10.24], [10.98, 5.86, 6.86], [5.71, 9.82, 6.43], [5.74, 9.86, 2.34], [0.2, 11.32, 5.04], [8.15, 6.85, 5.6], [10.03, 3.56, 4.68], [6.8, 9.44, 9.7], [10.78, 8.46, 4.57], [7.19, 4.09, 10.52], [3.55, 4.46, 1.16]]}}, "density": {"method": "The volume that VASP's r²SCAN+rVV10 gave after the learned potential's quench.", "known_error": "It was 4% from the measured density (root mean square) in 45 oxide glasses and dense films.", "g_per_cm3": 5.49}, "thermal_conductivity": {"method": "Calculated by the harmonic theory of Allen and Feldman, in r²SCAN+rVV10 without spin, by our plane-wave PAW DFT code. That relaxed the cell's atoms again at its volume, to 0.003 eV/Å, and found its force constants by perturbation theory, at 500 eV and Γ. They were interpolated to 4×4×4 wavevectors, with the long-ranged forces of the Born charges. A mode's diffusivity sums its couplings to the others by the heat flux, and we gave that sum's delta function a Gaussian's standard deviation of 1 meV, which is four spacings of the lower half of the modes. The modes have Bose–Einstein statistics, and the structure is frozen at every temperature. Anharmonicity, the long free paths of sound waves, any electrons' heat and a film's interfaces are left out.", "known_error": "It usually reads low, and it failed its check on films. For about 55 bulk oxide glasses at room temperature, it gave a median 0.8 of the measured value, and 0.65 to 1.1 for eight in ten. About a quarter of those were measured as diffusivities, which we multiplied by our own heat capacities. For 19 oxide and nitride films the median was 0.8 too, but that range was 0.5 to 1.6, and it predicted the changes between one laboratory's films no better than assuming none. In–Zn and In–Ga–Zn oxides read 0.45 to 0.75, and no oxide of Hf or Zr could be checked. Other temperatures are nearly unchecked, and the cold values can be much lower still, as Si₃N₄'s was at 100 K.", "at_300_k_w_per_m_k": 0.792, "along_x_y_and_z_at_300_k_w_per_m_k": [0.821, 0.824, 0.73], "by_temperature_w_per_m_k": {"100 K": 0.41, "150 K": 0.561, "200 K": 0.668, "250 K": 0.741, "300 K": 0.792, "400 K": 0.853, "500 K": 0.887, "600 K": 0.906}}, "dielectric_response": {"method": "Perturbation theory in r²SCAN+rVV10 by our DFT code, on a shifted 2×2×2 mesh, with the ions' part from the harmonic modes at Γ. One soft mode can dominate that part in a cell.", "known_error": "These weren't themselves checked against measurements. In 356 oxide cells both constants were a median 2% above those of a method in VASP, whose static constant erred by about 25% against measured oxides. That one was 1.6 to 1.8 times too high for five of nine films with much La or Zr, and only 0.4 to 0.6 of the four highest measured constants, those of Nb₂O₅, SrTa₂O₆, LaLuO₃ and a bismuth borate.", "electronic_dielectric_constant": 4.64, "static_dielectric_constant": 24.2, "mean_born_charges_e": {"Ba": 2.83, "N": -3.21, "O": -2.57, "Zr": 4.87}}, "run_times": ["r²SCAN+rVV10 relaxation, perturbation theory with a field and Allen–Feldman sums in our DFT code (100 atoms): 624 s on 16 vCPUs (AMD EPYC)."]}